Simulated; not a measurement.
{"material": "RuAl(110) on Si₂N₂O(110) (sinoite structure)", "family": "metal films on ceramics with which they would react", "design": {"metal": "RuAl(110)", "substrate": "Si2N2O(110)"}, "interface": "RuAl(110) on Si₂N₂O(110) (sinoite structure)", "metal_structure": "caesium chloride", "model": "A clean film on a clean face, at 0 K. It is strained to a common cell with at least six of its atoms to a layer, and never to a smaller one or a multiple of that, even where the two lattices match, so it usually meets the face at many different sites. The work of adhesion is the work to part them, or twice the metal's surface energy if that is less. The contact angle follows from it by the Young–Dupré equation.", "method": "r²SCAN+rVV10 with PAW at 450 eV, in the DFT code. The learned potential PET-MAD searched for the face's reconstruction and the film's placing, and DFT relaxed the lowest that it found, with the ceramic's lower half held and the film's outer layers rigid. There is no dipole correction. Each material's crystal and surface energy, and an insulator's band edges, were calculated once beforehand, and aren't among this design's timed runs.", "check_against_measurements": {"summary": "This method failed its check. On 45 pairs that would react, changes in the work of adhesion were 1.3 J/m² from those of liquid drops, mostly read at second hand, where 0.45 was allowed and predicting none gives 0.94. Under half of the large changes had the right sign. The drops' works were divided by 0.78, for temperature. A real drop lies on the products of its reaction, while this film lies on the unreacted crystal. The angle was not scored, and the height and any barrier are unchecked.", "properties": {}}, "warnings": ["The film is perfectly ordered, and none of its elements is let gather at a face. Its contact angle is only formal."], "work_of_adhesion_J_per_m2": 2.1, "work_to_part_J_per_m2": 2.1, "work_to_part_before_sides_relax_J_per_m2": 3.05, "work_to_part_by_PET_MAD_J_per_m2": 1.81, "given_back_as_sides_relax_J_per_m2": {"film": 0.16, "ceramic": 0.8}, "contact_angle_degrees": 103, "metal_surface_energy_J_per_m2": 2.7, "ceramic_surface_energy_mean_of_both_faces_J_per_m2": 2.17, "first_layer_above_highest_ceramic_atom_angstrom": 1.86, "first_layer_to_nearest_ceramic_atom": {"Al–N": {"least_angstrom": 1.98, "mean_angstrom": 2.94, "film_atoms": 6, "film_atoms_near_the_least": 2, "near_means_within_angstrom": 0.35}, "Al–Si": {"least_angstrom": 2.55, "mean_angstrom": 2.85, "film_atoms": 6, "film_atoms_near_the_least": 4, "near_means_within_angstrom": 0.35}, "Al–O": {"least_angstrom": 2.65, "mean_angstrom": 3.33, "film_atoms": 6, "film_atoms_near_the_least": 1, "near_means_within_angstrom": 0.35}, "Ru–N": {"least_angstrom": 2.04, "mean_angstrom": 2.79, "film_atoms": 6, "film_atoms_near_the_least": 1, "near_means_within_angstrom": 0.35}, "Ru–Si": {"least_angstrom": 2.32, "mean_angstrom": 2.75, "film_atoms": 6, "film_atoms_near_the_least": 3, "near_means_within_angstrom": 0.35}, "Ru–O": {"least_angstrom": 2.57, "mean_angstrom": 3.25, "film_atoms": 6, "film_atoms_near_the_least": 1, "near_means_within_angstrom": 0.35}}, "in_the_top_angstrom_of_a_cell_of_the_bare_face": "1 N, 1 Si and 1 O", "area_angstrom2": 75.8, "film_principal_strains": [0.0108, -0.0034], "angle_as_laid_between_film_shortest_in_plane_bond_and_face_shortest_repeat_degrees": 19.7, "k_mesh": [5, 2, 1], "electron_barrier_with_HSE06_edges_eV": 4.08, "ceramic_HSE06_gap_on_its_mesh_eV": 6.68, "barrier_range_over_the_middle_atoms_eV": 0.37, "barrier_definition": "The bulk's HSE06 conduction edge, lined up on the electrostatic potential at the slab's middle atoms, less the slab's r²SCAN+rVV10 Fermi level. The range is the span of those atoms' line-ups. That span is between single sites of a thin, relaxed slab, and isn't the mean's error. In 173 test designs the innermost atoms alone moved the mean by at most about 0.25 eV.", "bulk_HSE06_and_r2SCAN_edges_seconds_on_16_CPUs": 11, "crystals": ["Si₂N₂O is indexed in Cmc21, with a = 8.867 Å, b = 5.481 Å, c = 4.845 Å, as DFT relaxed it. It started from the Crystallography Open Database's entry 2000185, which PET-MAD relaxed first.", "RuAl is indexed in Pm-3m, with a = 2.977 Å, as DFT relaxed it. It started from the Crystallography Open Database's entry 1527371, which PET-MAD relaxed first."], "structure_relaxed_by_PET_MAD": {"cell_angstrom": [[0.0, 5.212, 0.0], [-14.535, 0.0, 0.0], [0.0, 0.0, 27.057]], "elements": ["N", "N", "N", "Si", "Si", "Si", "O", "O", "O", "N", "N", "N", "Si", "Si", "Si", "Si", "Si", "Si", "N", "N", "N", "O", "O", "O", "Si", "Si", "Si", "N", "N", "N", "N", "N", "N", "Si", "Si", "Si", "O", "O", "O", "N", "N", "N", "Si", "Si", "Si", "Si", "Si", "Si", "N", "N", "N", "O", "O", "O", "Si", "Si", "Si", "N", "N", "N", "Al", "Al", "Al", "Al", "Al", "Al", "Ru", "Ru", "Ru", "Ru", "Ru", "Ru", "Al", "Al", "Al", "Al", "Al", "Al", "Ru", "Ru", "Ru", "Ru", "Ru", "Ru", "Al", "Al", "Al", "Al", "Al", "Al", "Ru", "Ru", "Ru", "Ru", "Ru", "Ru", "Al", "Al", "Al", "Al", "Al", "Al", "Ru", "Ru", "Ru", "Ru", "Ru", "Ru"], "positions_angstrom": [[-8.956, 3.495, 5.5], [-4.111, 3.495, 5.5], [-13.801, 3.495, 5.5], [-7.454, 3.856, 5.913], [-2.609, 3.856, 5.913], [-12.299, 3.856, 5.913], [-6.872, 0.126, 6.029], [-2.026, 0.126, 6.029], [-11.716, 0.126, 6.029], [-6.505, 2.692, 6.653], [-1.66, 2.692, 6.653], [-11.35, 2.692, 6.653], [-4.81, 2.925, 6.9], [-14.5, 2.925, 6.9], [-9.655, 2.925, 6.9], [-7.26, 1.242, 7.186], [-2.415, 1.242, 7.186], [-12.105, 1.242, 7.186], [-8.94, 1.427, 7.472], [-4.095, 1.427, 7.472], [-13.785, 1.427, 7.472], [-9.468, 4.005, 8.137], [-4.623, 4.005, 8.137], [-14.313, 4.005, 8.137], [-4.847, 0.339, 8.589], [-0.002, 0.339, 8.589], [-9.692, 0.339, 8.589], [-6.523, 0.718, 8.65], [-1.678, 0.718, 8.65], [-11.368, 0.718, 8.65], [-8.936, 0.526, 10.129], [-4.094, 0.525, 10.133], [-13.79, 0.53, 10.121], [-7.257, 0.869, 10.215], [-2.417, 0.895, 10.217], [-12.125, 0.963, 10.177], [-7.008, 2.363, 10.805], [-2.137, 2.387, 10.81], [-11.934, 2.539, 10.517], [-6.506, 4.962, 11.305], [-1.677, 5.009, 11.336], [-11.368, 5.101, 11.313], [-4.831, 5.2, 11.594], [-14.533, 5.244, 11.587], [-9.682, 5.26, 11.602], [-7.256, 3.525, 11.922], [-2.389, 3.544, 11.943], [-12.136, 3.596, 11.751], [-8.933, 3.818, 12.19], [-4.081, 3.762, 12.164], [-13.792, 3.818, 12.141], [-9.282, 1.172, 12.741], [-4.578, 1.15, 12.73], [-14.157, 1.192, 12.675], [-4.84, 2.682, 13.309], [0.07, 2.698, 13.264], [-9.794, 2.69, 13.158], [-6.51, 3.102, 13.421], [-1.61, 3.108, 13.432], [-11.433, 2.899, 13.082], [-4.02, 0.569, 15.307], [-1.651, 2.135, 15.175], [-6.477, 4.062, 15.158], [-11.318, 0.48, 15.361], [-8.842, 2.241, 15.472], [-13.661, 4.049, 15.384], [-3.992, 3.18, 15.376], [-1.671, -0.455, 15.18], [-6.422, 1.447, 15.189], [-11.242, 3.076, 15.126], [-8.897, -0.325, 15.197], [-13.745, 1.469, 15.178], [-5.252, 2.235, 17.352], [-2.739, 4.055, 17.422], [-7.643, 0.535, 17.307], [-12.504, 2.243, 17.319], [-10.047, 4.004, 17.337], [-14.917, 0.517, 17.3], [-2.791, 1.407, 17.348], [-14.918, 3.108, 17.342], [-5.233, -0.349, 17.326], [-10.089, 1.396, 17.395], [-7.626, 3.17, 17.353], [-12.475, -0.37, 17.396], [-4.005, 0.524, 19.452], [-1.583, 2.262, 19.452], [-6.428, 3.999, 19.452], [-11.272, 0.524, 19.452], [-8.85, 2.262, 19.452], [-13.695, 3.999, 19.452], [-4.005, 3.131, 19.452], [-1.582, -0.344, 19.452], [-6.428, 1.393, 19.452], [-11.272, 3.131, 19.452], [-8.85, -0.344, 19.452], [-13.695, 1.393, 19.452], [-5.216, 2.262, 21.557], [-2.794, 3.999, 21.557], [-7.639, 0.524, 21.557], [-12.484, 2.262, 21.557], [-10.061, 3.999, 21.557], [-14.906, 0.524, 21.557], [-2.794, 1.393, 21.557], [-14.906, 3.131, 21.557], [-5.216, -0.344, 21.557], [-10.061, 1.393, 21.557], [-7.639, 3.131, 21.557], [-12.484, -0.344, 21.557]]}, "structure_relaxed_by_DFT": {"cell_angstrom": [[0.0, 5.212, 0.0], [-14.535, 0.0, 0.0], [0.0, 0.0, 27.057]], "elements": ["N", "N", "N", "Si", "Si", "Si", "O", "O", "O", "N", "N", "N", "Si", "Si", "Si", "Si", "Si", "Si", "N", "N", "N", "O", "O", "O", "Si", "Si", "Si", "N", "N", "N", "N", "N", "N", "Si", "Si", "Si", "O", "O", "O", "N", "N", "N", "Si", "Si", "Si", "Si", "Si", "Si", "N", "N", "N", "O", "O", "O", "Si", "Si", "Si", "N", "N", "N", "Al", "Al", "Al", "Al", "Al", "Al", "Ru", "Ru", "Ru", "Ru", "Ru", "Ru", "Al", "Al", "Al", "Al", "Al", "Al", "Ru", "Ru", "Ru", "Ru", "Ru", "Ru", "Al", "Al", "Al", "Al", "Al", "Al", "Ru", "Ru", "Ru", "Ru", "Ru", "Ru", "Al", "Al", "Al", "Al", "Al", "Al", "Ru", "Ru", "Ru", "Ru", "Ru", "Ru"], "positions_angstrom": [[-8.956, 3.495, 5.5], [-4.111, 3.495, 5.5], [-13.801, 3.495, 5.5], [-7.454, 3.856, 5.913], [-2.609, 3.856, 5.913], [-12.299, 3.856, 5.913], [-6.872, 0.126, 6.029], [-2.026, 0.126, 6.029], [-11.716, 0.126, 6.029], [-6.505, 2.692, 6.653], [-1.66, 2.692, 6.653], [-11.35, 2.692, 6.653], [-4.81, 2.925, 6.9], [-14.5, 2.925, 6.9], [-9.655, 2.925, 6.9], [-7.26, 1.242, 7.186], [-2.415, 1.242, 7.186], [-12.105, 1.242, 7.186], [-8.94, 1.427, 7.472], [-4.095, 1.427, 7.472], [-13.785, 1.427, 7.472], [-9.468, 4.005, 8.137], [-4.623, 4.005, 8.137], [-14.313, 4.005, 8.137], [-4.847, 0.339, 8.589], [-0.002, 0.339, 8.589], [-9.692, 0.339, 8.589], [-6.523, 0.718, 8.65], [-1.678, 0.718, 8.65], [-11.368, 0.718, 8.65], [-8.931, 0.535, 10.122], [-4.092, 0.538, 10.13], [-13.789, 0.536, 10.119], [-7.252, 0.892, 10.214], [-2.416, 0.915, 10.215], [-12.124, 0.968, 10.174], [-6.997, 2.398, 10.765], [-2.117, 2.41, 10.787], [-11.927, 2.542, 10.523], [-6.501, 4.997, 11.318], [-1.673, 5.032, 11.334], [-11.364, 5.107, 11.309], [-4.82, 5.224, 11.603], [-14.531, 5.268, 11.591], [-9.674, 5.268, 11.592], [-7.239, 3.54, 11.903], [-2.393, 3.562, 11.921], [-12.137, 3.607, 11.746], [-8.922, 3.824, 12.162], [-4.082, 3.771, 12.147], [-13.786, 3.84, 12.141], [-9.296, 1.192, 12.712], [-4.525, 1.169, 12.726], [-14.13, 1.23, 12.656], [-4.817, 2.698, 13.327], [0.058, 2.723, 13.257], [-9.766, 2.705, 13.159], [-6.51, 3.07, 13.392], [-1.608, 3.13, 13.411], [-11.412, 2.946, 13.092], [-4.052, 0.587, 15.27], [-1.678, 2.075, 15.122], [-6.504, 4.064, 15.104], [-11.334, 0.484, 15.391], [-8.855, 2.249, 15.501], [-13.703, 4.015, 15.412], [-4.03, 3.181, 15.45], [-1.736, -0.507, 15.226], [-6.471, 1.448, 15.207], [-11.245, 3.07, 15.119], [-8.906, -0.325, 15.25], [-13.764, 1.434, 15.19], [-5.286, 2.209, 17.391], [-2.755, 4.06, 17.472], [-7.653, 0.546, 17.344], [-12.52, 2.24, 17.329], [-10.072, 3.99, 17.365], [-14.946, 0.501, 17.32], [-2.818, 1.41, 17.33], [-14.948, 3.083, 17.351], [-5.255, -0.363, 17.305], [-10.104, 1.384, 17.408], [-7.639, 3.184, 17.373], [-12.496, -0.375, 17.399], [-4.026, 0.524, 19.455], [-1.604, 2.261, 19.455], [-6.448, 3.998, 19.455], [-11.294, 0.524, 19.455], [-8.871, 2.261, 19.455], [-13.716, 3.998, 19.455], [-4.026, 3.13, 19.455], [-1.604, -0.345, 19.455], [-6.448, 1.392, 19.455], [-11.293, 3.13, 19.455], [-8.871, -0.345, 19.455], [-13.716, 1.392, 19.455], [-5.237, 2.261, 21.56], [-2.815, 3.998, 21.56], [-7.66, 0.524, 21.56], [-12.505, 2.261, 21.56], [-10.082, 3.998, 21.56], [-14.927, 0.524, 21.56], [-2.815, 1.392, 21.56], [-14.927, 3.13, 21.56], [-5.237, -0.345, 21.56], [-10.082, 1.392, 21.56], [-7.66, 3.13, 21.56], [-12.505, -0.345, 21.56]]}, "notes_on_the_results": {"warnings": ["By PET-MAD's energies of known phases, these two would react, by 0.17 eV an atom. This is their contact before any new phase has grown."]}, "run_times": ["search of a film's placings with PET-MAD (108 atoms): 61 s on 16 vCPUs (Intel Xeon).", "r²SCAN+rVV10 relaxation of a slab, 5 runs (48 to 108 atoms): 66 to 222 s each on 16 vCPUs (Intel Xeon).", "r²SCAN+rVV10 levels of a slab (108 atoms): 40 s on 16 vCPUs (Intel Xeon)."]}